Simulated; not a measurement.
{"molecule": "HfBr(NMe2)3", "what": "How bromotris(dimethylamido)hafnium ionises, takes up an electron and breaks into ions, in the gas", "formula": "C6H18BrHfN3", "ligands": {"NMe2": "dimethylamido"}, "about": "Each species is calculated as one molecule in vacuum, in its lowest form found. Molecules are chosen to fill series, and some have never been made.", "series": ["The ions of Hf(NMe2)3X, in the gas", "The ions of HfBr₄₋ₙ(NMe2)ₙ, in the gas", "The ions of HfBr(NMe2)ₙ, in the gas", "Ions by the loss of X from Hf(NMe2)3X, in the gas", "Ions by the loss of Br from HfBr(NMe2)ₙ, in the gas", "Ions by the loss of NMe2 from Hf(NMe2)3X, in the gas", "Ions by the loss of NMe2 from HfBr(NMe2)ₙ, in the gas"], "method": {"program": "PySCF 2.15.1, with density fitting. Our own code converges most of its orbitals, by direct minimisation, moves the atoms, and does some of its sums in a faster order.", "structures": "Relaxed in ωB97X-D3(BJ) and def2-TZVP (def2-SVP on C and H past 12 atoms), with core potentials beyond Kr, and with diffuse s and p functions for an anion. Differences of its forces gave the harmonic vibrations. Hirshfeld's charges and spins rest on spherical, spin-restricted Hartree–Fock atoms in their ground configurations, with fractional fillings.", "search": "A neutral's shapes, conformers and spins were searched with the learned potential OrbMol-v2, and then with DFT. Each ion was relaxed in its likely spins, first in def2-SVP, from the neutral's structure, from forms that the potential proposed and, with up to 8 atoms, from stretched and bent ones. NMe2⁺ also started with a hydrogen moved on to the radical's N, O or S. An ion is given in the lowest form that any start reached, even if its bonds changed. Other isomers weren't searched for, and may lie lower.", "energies": "Differences of single points on those structures, with all electrons and scalar relativity (X2C), in x2c-TZVPPall with diffuse s, p and d functions (on H, x2c-TZVPall with a diffuse s). Each electronic state is the lowest found in ωB97X-D3(BJ), and the other methods start from it. Open shells are unrestricted, and so is a singlet where that was found to lower it. The main method is ωB97M-V, whose VV10 term is added after convergence, and B2GP-PLYP is a double hybrid. Each species has the spin that is lowest in ωB97M-V, unless all three other functionals put another lower. PBE0, and r²SCAN more so, tend to spread a hole or an extra electron too widely, which makes such ions too stable. An anion counts only if it holds its electron, in ωB97M-V and at its own structure, since the energy of one that doesn't depends on the basis.", "shared_terms": "Every method's value includes the same spin–orbit shift, from two-component X2C with Boettger's screening, in a split-valence basis, with 30% exact and 70% non-collinear Slater exchange, whose spin part is scaled where a transition metal's spin would otherwise change. In tests that scaling itself lowered a state by up to 0.14 eV (2% of an ionisation energy), and which states had it isn't recorded. The shift can also miss much of a degenerate level's lowering, which matters most in small radicals of heavy metals. Adiabatic values and thresholds are for 0 K, with the same unscaled zero-point energies. Vertical ones have none. An affinity is positive where the anion lies below the neutral.", "neutrals_whose_search_was_refined_in_PBE0-D3(BJ)_in_dft": ["HfBr(NMe2)3", "Hf(NMe2)3", "HfBr(NMe2)2", "NMe2"]}, "checks_against_measurements": ["On 24 measured vertical ionisation energies of transition metals' compounds (d⁰ and d¹⁰ halides and oxides, metallocenes and two carbonyls), ωB97M-V is off by a mean of 0.22 eV (2.3%), which passes the limit of 5% that was set beforehand, as do its trends. It had no case like this one, so this counts as unchecked.", "On 23 measured adiabatic ionisation energies of transition metals' compounds (small oxides, carbonyls, Cp compounds and three monofluorides), ωB97M-V is off by a mean of 0.22 eV (2.9%), which passes the limit of 5% that was set beforehand, as do its trends. It had no case like this one, so this counts as unchecked.", "On 36 measured adiabatic electron affinities of transition metals' compounds (mostly oxides and carbonyls, with only two halides), ωB97M-V is off by a mean of 0.20 eV (9.8%), which passes the limit of 12% that was set beforehand, as do its trends. It had no case like this one, so this counts as unchecked.", "On 14 measured vertical detachment energies (two thirds of them of metal halides' closed-shell anions), ωB97M-V is off by a mean of 0.13 eV (2.7%), but that is too few to judge. It gave no value for 1 more. Its mean signed error is -2.0%, and its largest is 0.22 eV. Its differences between related molecules are 17% off, and 5 of the 5 that are clearly not zero have the right sign. The other methods' mean errors are PBE0-D3(BJ) 11.1% on 14, r²SCAN-D4 15.0% on 14, B2GP-PLYP-D3(BJ) 5.4% on 14, CCSD(T) 1.2% on 14.", "On 16 measured thresholds of dissociative ionisation (of halomethanes, three hydrides and three carbonyls), ωB97M-V is off by a mean of 0.25 eV (2.1%), which passes the limit of 3% that was set beforehand, as do its trends. It had no case like this one, so this counts as unchecked.", "Vertical affinities and the other thresholds have no check of their own."], "check_of_the_search": "120 of these molecules, of up to 25 atoms, were drawn at random and calculated again from other starts, with twice the search. Of 63 main-group ones, 59 kept their ionisation energies and adiabatic affinity within 0.05 eV (about 0.5% of an ionisation energy), and in 1 a value changed by over 0.2 eV or only one search found the ion. Of 57 with a transition metal, 54 kept their ionisation energies and adiabatic affinity within 0.05 eV (about 0.5% of an ionisation energy), and in none a value changed by over 0.2 eV or only one search found the ion.", "check_in_a_second_code": "Psi4 1.11 repeated ωB97M-V's single points for 56 small molecules drawn at random, from its own first guess and with no search for the electronic state. Of 99 adiabatic ionisation energies and affinities, 88 agree within 0.02 eV (about 0.2% of an ionisation energy, or 1% of an affinity), and 9 differ by over 0.1 eV. In 8 of those Psi4's total energies are the higher, as they would be if it stopped in a higher state. The median difference is 0.3 meV. ", "ionisation": {"vertical_ionisation_energy": {"eV": {"ωB97M-V": 8.18, "PBE0-D3(BJ)": 7.84, "r²SCAN-D4": 7.52, "B2GP-PLYP-D3(BJ)": 8.15}, "agreement": "They agree on its sign, and span 0.66 eV (8% of ωB97M-V's).", "of_which_eV": {"spin–orbit": -0.02}}, "adiabatic_ionisation_energy": {"eV": {"ωB97M-V": 7.5, "PBE0-D3(BJ)": 7.28, "r²SCAN-D4": 7.15, "B2GP-PLYP-D3(BJ)": 7.45}, "agreement": "They agree on its sign, and span 0.35 eV (5% of ωB97M-V's).", "of_which_eV": {"zero-point": -0.02, "spin–orbit": 0.01}}, "the_ion's_relaxation_from_the_neutral's_structure_in_ωB97M-V_eV": -0.68, "the_orbital_that_is_emptied_in_ωB97M-V": {"percent_on": {"N 2p": 66, "H 1s": 17, "Hf 5d": 8}, "rms_radius_Å": 1.6, "without_that_electron_it_is_a": "doublet"}}, "attachment": {"adiabatic_electron_affinity": {"eV": {"ωB97M-V": -0.36, "PBE0-D3(BJ)": -0.32, "r²SCAN-D4": -0.27, "B2GP-PLYP-D3(BJ)": -0.44}, "agreement": "They agree on its sign, and span 0.17 eV (47% of ωB97M-V's).", "of_which_eV": {"zero-point": 0.09, "spin–orbit": -0.03}}, "anion's_vertical_detachment_energy": {"eV": {"ωB97M-V": 0.97, "PBE0-D3(BJ)": 1.0, "r²SCAN-D4": 1.06, "B2GP-PLYP-D3(BJ)": 0.88}, "agreement": "They agree on its sign, and span 0.18 eV (19% of ωB97M-V's).", "of_which_eV": {"spin–orbit": 0.0}}, "the_extra_electron's_orbital_in_the_relaxed_anion_in_ωB97M-V": {"percent_on": {"Hf 5d": 62, "Hf 6s": 23, "beyond the free atoms' filled and partly filled shells": 5}, "rms_radius_Å": 2.0, "without_that_electron_it_is_a": "singlet"}, "notes": ["At the neutral's structure, HfBr(NMe2)3⁻ isn't bound in these calculations, so no vertical affinity is given.", "In ωB97M-V the anion lies above the neutral and a free electron, so it's at best metastable.", "With its dipole of 3.2 D in ωB97M-V, the neutral may hold an electron very weakly at its own structure, farther out than these bases reach."]}, "breaking": {"a_threshold_is": "The least energy that an electron has to bring, for two parts at rest in their lowest forms. An ion can appear later than that, since no barrier or rate of breaking is calculated, and attachment happens only at the molecule's resonances, which aren't calculated either. A negative threshold means that the step gives out energy. To break a bond into neutrals or an ion pair, an electron usually has to excite the molecule first, which can take several eV more than the energy given. Only the breaks that are listed were calculated, and another, such as one within a ligand or the loss of H2 or HX, may need less.", "breaks": [{"parts": [{"species": "Hf(NMe2)3", "name": "tris(dimethylamido)hafnium", "spins": {"Hf(NMe2)3": "doublet", "Hf(NMe2)3⁺": "singlet", "Hf(NMe2)3⁻": "singlet"}, "in_ωB97M-V_eV": {"adiabatic ionisation energy": 5.23, "adiabatic electron affinity": 0.11}}, {"species": "Br", "name": "bromine atom", "spins": {"Br": "doublet", "Br⁺": "triplet", "Br⁻": "singlet"}, "in_ωB97M-V_eV": {"adiabatic ionisation energy": 11.71, "adiabatic electron affinity": 3.23}}], "thresholds": [{"bond dissociation energy at 0 K": "HfBr(NMe2)3 → Hf(NMe2)3 + Br", "eV": {"ωB97M-V": 5.01, "PBE0-D3(BJ)": 4.98, "r²SCAN-D4": 5.02, "B2GP-PLYP-D3(BJ)": 5.12}, "agreement": "They agree on its sign, and span 0.14 eV (3% of ωB97M-V's).", "of_which_eV": {"zero-point": -0.04, "spin–orbit": -0.12}}, {"dissociative ionisation": "e⁻ + HfBr(NMe2)3 → Hf(NMe2)3⁺ + Br + 2 e⁻", "eV": {"ωB97M-V": 10.25, "PBE0-D3(BJ)": 10.22, "r²SCAN-D4": 10.27, "B2GP-PLYP-D3(BJ)": 10.29}, "agreement": "They agree on its sign, and span 0.07 eV (1% of ωB97M-V's).", "of_which_eV": {"zero-point": 0.03, "spin–orbit": -0.15}, "dissociation_energy_of_HfBr(NMe2)3⁺_into_these_in_ωB97M-V_eV": 2.75}, {"dissociative ionisation": "e⁻ + HfBr(NMe2)3 → Hf(NMe2)3 + Br⁺ + 2 e⁻", "eV": {"ωB97M-V": 16.72, "PBE0-D3(BJ)": 16.73, "r²SCAN-D4": 16.84, "B2GP-PLYP-D3(BJ)": 16.79}, "agreement": "They agree on its sign, and span 0.12 eV (1% of ωB97M-V's).", "of_which_eV": {"zero-point": -0.04, "spin–orbit": -0.18}, "dissociation_energy_of_HfBr(NMe2)3⁺_into_these_in_ωB97M-V_eV": 9.23}, {"dissociative attachment": "e⁻ + HfBr(NMe2)3 → Hf(NMe2)3⁻ + Br", "eV": {"ωB97M-V": 4.9, "PBE0-D3(BJ)": 4.88, "r²SCAN-D4": 4.94, "B2GP-PLYP-D3(BJ)": 4.91}, "agreement": "They agree on its sign, and span 0.06 eV (1% of ωB97M-V's).", "of_which_eV": {"zero-point": -0.13, "spin–orbit": -0.1}, "dissociation_energy_of_HfBr(NMe2)3⁻_into_these_in_ωB97M-V_eV": 4.54}, {"dissociative attachment": "e⁻ + HfBr(NMe2)3 → Hf(NMe2)3 + Br⁻", "eV": {"ωB97M-V": 1.78, "PBE0-D3(BJ)": 1.72, "r²SCAN-D4": 1.7, "B2GP-PLYP-D3(BJ)": 1.89}, "agreement": "They agree on its sign, and span 0.19 eV (11% of ωB97M-V's).", "of_which_eV": {"zero-point": -0.04, "spin–orbit": 0.03}, "dissociation_energy_of_HfBr(NMe2)3⁻_into_these_in_ωB97M-V_eV": 1.43}, {"ion pair": "e⁻ + HfBr(NMe2)3 → Hf(NMe2)3⁺ + Br⁻ + e⁻", "eV": {"ωB97M-V": 7.02, "PBE0-D3(BJ)": 6.96, "r²SCAN-D4": 6.94, "B2GP-PLYP-D3(BJ)": 7.06}, "agreement": "They agree on its sign, and span 0.12 eV (2% of ωB97M-V's).", "of_which_eV": {"zero-point": 0.03, "spin–orbit": 0.0}}]}, {"parts": [{"species": "HfBr(NMe2)2", "name": "bromobis(dimethylamido)hafnium", "spins": {"HfBr(NMe2)2": "doublet", "HfBr(NMe2)2⁺": "singlet", "HfBr(NMe2)2⁻": "singlet"}, "in_ωB97M-V_eV": {"adiabatic ionisation energy": 5.96, "adiabatic electron affinity": 0.5}}, {"species": "NMe2", "name": "dimethylaminyl radical", "spins": {"NMe2": "doublet", "NMe2⁺": "singlet", "NMe2⁻": "singlet"}, "in_ωB97M-V_eV": {"adiabatic ionisation energy, to NMe2⁺ (rearranged)": 5.76, "adiabatic electron affinity": 0.47}, "notes": ["NMe2⁺ has 1 stretched or broken C–H bond (1.97 Å) and 1 new N–H contact at a bonding distance (1.02 Å).", "In the search's def2-SVP, the lowest form with the neutral's bonds is a triplet 3.2 eV higher, which may not be a minimum."]}], "thresholds": [{"bond dissociation energy at 0 K": "HfBr(NMe2)3 → HfBr(NMe2)2 + NMe2", "eV": {"ωB97M-V": 4.25, "PBE0-D3(BJ)": 4.07, "r²SCAN-D4": 3.99, "B2GP-PLYP-D3(BJ)": 4.33}, "agreement": "They agree on its sign, and span 0.34 eV (8% of ωB97M-V's).", "of_which_eV": {"zero-point": -0.12, "spin–orbit": 0.05}}, {"dissociative ionisation": "e⁻ + HfBr(NMe2)3 → HfBr(NMe2)2⁺ + NMe2 + 2 e⁻", "eV": {"ωB97M-V": 10.21, "PBE0-D3(BJ)": 10.02, "r²SCAN-D4": 9.96, "B2GP-PLYP-D3(BJ)": 10.22}, "agreement": "They agree on its sign, and span 0.26 eV (3% of ωB97M-V's).", "of_which_eV": {"zero-point": -0.08, "spin–orbit": 0.02}, "dissociation_energy_of_HfBr(NMe2)3⁺_into_these_in_ωB97M-V_eV": 2.71}, {"dissociative ionisation": "e⁻ + HfBr(NMe2)3 → HfBr(NMe2)2 + NMe2⁺ (rearranged) + 2 e⁻", "eV": {"ωB97M-V": 10.01, "PBE0-D3(BJ)": 9.96, "r²SCAN-D4": 9.98, "B2GP-PLYP-D3(BJ)": 10.07}, "agreement": "They agree on its sign, and span 0.11 eV (1% of ωB97M-V's).", "of_which_eV": {"zero-point": 0.02, "spin–orbit": 0.05}, "dissociation_energy_of_HfBr(NMe2)3⁺_into_these_in_ωB97M-V_eV": 2.51}, {"dissociative attachment": "e⁻ + HfBr(NMe2)3 → HfBr(NMe2)2⁻ + NMe2", "eV": {"ωB97M-V": 3.76, "PBE0-D3(BJ)": 3.69, "r²SCAN-D4": 3.66, "B2GP-PLYP-D3(BJ)": 3.82}, "agreement": "They agree on its sign, and span 0.16 eV (4% of ωB97M-V's).", "of_which_eV": {"zero-point": -0.18, "spin–orbit": 0.05}, "dissociation_energy_of_HfBr(NMe2)3⁻_into_these_in_ωB97M-V_eV": 3.4}, {"dissociative attachment": "e⁻ + HfBr(NMe2)3 → HfBr(NMe2)2 + NMe2⁻", "eV": {"ωB97M-V": 3.79, "PBE0-D3(BJ)": 3.68, "r²SCAN-D4": 3.59, "B2GP-PLYP-D3(BJ)": 3.87}, "agreement": "They agree on its sign, and span 0.28 eV (7% of ωB97M-V's).", "of_which_eV": {"zero-point": -0.2, "spin–orbit": 0.05}, "dissociation_energy_of_HfBr(NMe2)3⁻_into_these_in_ωB97M-V_eV": 3.43}, {"ion pair": "e⁻ + HfBr(NMe2)3 → HfBr(NMe2)2⁻ + NMe2⁺ (rearranged) + e⁻", "eV": {"ωB97M-V": 9.51, "PBE0-D3(BJ)": 9.58, "r²SCAN-D4": 9.65, "B2GP-PLYP-D3(BJ)": 9.55}, "agreement": "They agree on its sign, and span 0.14 eV (1% of ωB97M-V's).", "of_which_eV": {"zero-point": -0.03, "spin–orbit": 0.05}}]}], "notes": ["In ωB97M-V the lowest dissociative ionisation here is e⁻ + HfBr(NMe2)3 → HfBr(NMe2)2 + NMe2⁺ (rearranged) + 2 e⁻, at 10.01 eV. Another is lower in r²SCAN-D4.", "Of the thresholds given, the lowest whose ion keeps its own bonds is e⁻ + HfBr(NMe2)3 → HfBr(NMe2)2⁺ + NMe2 + 2 e⁻, at 10.21 eV.", "In ωB97M-V the lowest dissociative attachment here is e⁻ + HfBr(NMe2)3 → Hf(NMe2)3 + Br⁻, at 1.78 eV. It's the lowest in the other methods too."]}, "structures": [{"species": "HfBr(NMe2)3", "spin": "singlet", "in_ωB97X-D3(BJ)": {"parts": [{"part": "Hf", "count": 1, "Hirshfeld_charge_e": 0.63}, {"part": "Br", "count": 1, "distances_Å": {"Hf–Br": 2.554}, "Hirshfeld_charge_e": -0.27}, {"part": "NMe2", "count": 3, "distances_Å": {"Hf–N": 2.017}, "Hirshfeld_charge_e": -0.12}], "angles_degrees": {"Br–Hf–N": [111], "N–Hf–N": [108]}, "zero_point_energy_eV": 6.715, "atoms_Å": "Hf 0.000 0.000 0.000; Br -1.600 1.131 -1.638; C -1.779 -2.207 0.558; N -0.406 -1.970 0.145; C 0.343 -3.179 -0.114; H -2.358 -2.753 -0.211; H -2.306 -1.248 0.730; H -1.836 -2.780 1.504; H 0.412 -3.817 0.788; H -0.122 -3.786 -0.915; H 1.369 -2.930 -0.427; C -0.524 0.310 3.141; N -0.166 0.818 1.837; C 0.091 2.248 1.813; H 0.284 0.476 3.879; H -1.438 0.797 3.534; H -0.712 -0.774 3.088; H 0.346 2.582 0.788; H 0.941 2.528 2.465; H -0.792 2.836 2.127; C 3.095 0.810 -0.047; N 1.910 0.208 -0.615; C 2.109 -0.335 -1.948; H 3.917 0.076 0.053; H 3.470 1.645 -0.671; H 2.876 1.206 0.956; H 2.422 0.440 -2.673; H 2.865 -1.143 -1.959; H 1.166 -0.770 -2.337"}}, {"species": "HfBr(NMe2)3⁺", "spin": "doublet", "⟨S²⟩_in_ωB97M-V": 0.76, "starts_relaxed": {"by the learned potential": 32, "by DFT": 3}, "in_ωB97X-D3(BJ)": {"parts": [{"part": "Hf", "count": 1, "Hirshfeld_charge_e": 0.71, "Hirshfeld_spin": 0.0}, {"part": "Br", "count": 1, "distances_Å": {"Hf–Br": 2.492}, "Hirshfeld_charge_e": -0.15, "Hirshfeld_spin": 0.01}, {"part": "NMe2", "count": 1, "distances_Å": {"Hf–N": 1.983}, "Hirshfeld_charge_e": 0.03, "Hirshfeld_spin": 0.08}, {"part": "NMe2", "count": 1, "distances_Å": {"Hf–N": 1.986}, "Hirshfeld_charge_e": 0.0, "Hirshfeld_spin": 0.0}, {"part": "NMe2", "count": 1, "distances_Å": {"Hf–N": 2.226}, "Hirshfeld_charge_e": 0.42, "Hirshfeld_spin": 0.91}], "angles_degrees": {"Br–Hf–N": [106, 114, 118], "N–Hf–N": [99, 104, 114]}, "zero_point_energy_eV": 6.691, "atoms_Å": "Hf 0.000 0.000 0.000; Br 0.983 -1.990 -1.133; C 0.749 2.574 1.109; N 1.305 1.448 0.366; C 2.726 1.571 0.070; H 0.870 3.518 0.550; H -0.336 2.431 1.279; H 1.227 2.690 2.096; H 3.079 0.688 -0.483; H 2.924 2.469 -0.540; H 3.315 1.653 1.000; C -2.130 -1.460 1.123; N -1.278 -0.325 1.486; C -1.530 0.182 2.825; H -1.891 -1.825 0.103; H -1.988 -2.316 1.804; H -3.198 -1.179 1.127; H -0.839 1.003 3.064; H -1.387 -0.611 3.578; H -2.565 0.557 2.919; C -2.514 1.638 -1.336; N -1.229 1.023 -1.548; C -0.703 1.121 -2.888; H -2.870 1.454 -0.315; H -3.245 1.248 -2.068; H -2.433 2.726 -1.512; H 0.307 0.694 -2.949; H -0.685 2.177 -3.212; H -1.366 0.573 -3.583"}}, {"species": "HfBr(NMe2)3⁻", "spin": "doublet", "⟨S²⟩_in_ωB97M-V": 0.75, "starts_relaxed": {"by the learned potential": 32, "by DFT": 3}, "in_ωB97X-D3(BJ)": {"parts": [{"part": "Hf", "count": 1, "Hirshfeld_charge_e": 0.45, "Hirshfeld_spin": 0.77}, {"part": "Br", "count": 1, "distances_Å": {"Hf–Br": 2.697}, "Hirshfeld_charge_e": -0.41, "Hirshfeld_spin": 0.05}, {"part": "NMe2", "count": 1, "distances_Å": {"Hf–N": 2.07}, "Hirshfeld_charge_e": -0.32, "Hirshfeld_spin": 0.07}, {"part": "NMe2", "count": 2, "distances_Å": {"Hf–N": 2.106}, "Hirshfeld_charge_e": -0.36, "Hirshfeld_spin": 0.05}], "angles_degrees": {"Br–Hf–N": [94, 95, 159], "N–Hf–N": [94, 95, 131]}, "zero_point_energy_eV": 6.626, "atoms_Å": "Hf 0.000 0.000 0.000; Br 0.765 0.711 2.486; C 1.069 2.644 -1.608; N 1.217 1.397 -0.922; C 2.587 0.998 -0.718; H 0.000 2.890 -1.721; H 1.515 2.626 -2.630; H 1.550 3.489 -1.066; H 3.159 1.718 -0.095; H 2.627 0.027 -0.176; H 3.143 0.849 -1.671; C 0.534 -1.106 -2.944; N -0.221 -1.195 -1.720; C -1.101 -2.339 -1.740; H 1.191 -1.992 -3.108; H 1.170 -0.208 -2.938; H -0.130 -1.043 -3.837; H -0.551 -3.302 -1.845; H -1.824 -2.292 -2.587; H -1.688 -2.393 -0.808; C -3.034 0.320 -0.573; N -2.049 0.034 0.441; C -2.666 -0.205 1.724; H -3.763 -0.513 -0.698; H -2.547 0.477 -1.549; H -3.631 1.232 -0.341; H -3.381 -1.059 1.691; H -3.242 0.678 2.083; H -1.906 -0.428 2.487"}}], "run_times": ["ωB97X-D3(BJ) relaxations of a neutral species, with its vibrations, and its single points in four functionals and with spin–orbit coupling, and its ions at that structure, its Hartree–Fock orbitals and its dipole in small fields, in PySCF, 3 runs (20 to 29 atoms): 1,443 to 3,734 s each on 16 vCPUs (AMD EPYC, Intel Xeon).", "search over the ions' shapes, conformers and spins, with the learned potential OrbMol-v2, 4 runs (9 to 29 atoms): 78 to 483 s each on 4 vCPUs (AMD EPYC).", "ωB97X-D3(BJ) relaxations of a cation, with its vibrations, and its single points in four functionals and with spin–orbit coupling, in PySCF, 3 runs (20 to 29 atoms): 1,188 to 2,871 s each on 16 vCPUs (AMD EPYC).", "ωB97X-D3(BJ) relaxations of an anion, with its vibrations, and its single points in four functionals and with spin–orbit coupling, in PySCF, 3 runs (20 to 29 atoms): 2,059 to 5,612 s each on 16 vCPUs (AMD EPYC).", "ωB97X-D3(BJ) relaxations of a neutral species, with its vibrations, and its single points in four functionals and with spin–orbit coupling, and its ions at that structure, its Hartree–Fock orbitals and its dipole in small fields, in PySCF, 2 runs (1 to 9 atoms): 18 to 333 s each on 4 vCPUs (AMD EPYC).", "ωB97X-D3(BJ) relaxations of a cation, with its vibrations, and its single points in four functionals and with spin–orbit coupling, in PySCF, 2 runs (1 to 9 atoms): 17 to 185 s each on 4 vCPUs (AMD EPYC, Intel Xeon).", "ωB97X-D3(BJ) relaxations of an anion, with its vibrations, and its single points in four functionals and with spin–orbit coupling, in PySCF, 2 runs (1 to 9 atoms): 22 to 236 s each on 4 vCPUs (AMD EPYC)."]}